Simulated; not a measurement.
{"formula": "LaRh2Al2", "space_group": "I4/mmm", "property": "electric field gradients and quadrupole couplings", "method": {"name": "r²SCAN", "program": "dft", "known_error": "In our tests on 74 crystals, 83 quadrupole couplings of various elements lay typically 10% from the measured ones, and within 25% four times in five, though small ones can be far off."}, "notes": ["The gradients are for atoms at rest. Vzz is the tensor's principal value of largest size. A coupling is the size of eQVzz/h, for the isotope's tabulated quadrupole moment Q (Stone, IAEA, INDC(NDS)-0833, 2021)."], "caution": "Some of these results are doubtful; see the notes after them.", "values": {"sites": {"La": {"Vzz_1e21_V_per_m2": 5.67, "asymmetry": 0.0, "isotope": "139La", "quadrupole_coupling_size_MHz": 28.2, "highest_NQR_line_MHz": 6.05}, "Rh": {"Vzz_1e21_V_per_m2": -6.5, "asymmetry": 0.0}, "Al": {"Vzz_1e21_V_per_m2": -0.32, "asymmetry": 0.0, "Vzz_axis": "along c", "isotope": "27Al", "quadrupole_coupling_size_MHz": 1.13, "highest_NQR_line_MHz": 0.339}}}, "structure": {"cell": {"a": 4.05, "c": 11.46}, "sites": [["La", "2a", 0, 0, 0], ["Rh", "4e", 0, 0, 0.379], ["Al", "4d", 0, 0.5, 0.25]], "relaxed_in": "r²SCAN", "starting_structure": "a calculated one from the Alexandria database"}, "ground_state": {"method": "r²SCAN", "program": "dft", "energy_above_hull_meV_per_atom": 85, "magnetic_order": "none"}, "notes_on_the_results": {"notes": ["At Al, a coarser mesh of k-points changes the gradient by 5%.", "By Löwdin's projections, Al's p orbital along the axis of Vzz holds 0.72 electrons, and the two across it 0.68 each on average. These counts move charge from anions to cations, so they compare only between sites with like neighbours, and to about 0.03 electron. In our tests an imbalance of under 0.2 electron followed the gradient poorly.", "At La and Rh, a coarser mesh of k-points may change the gradient by up to a quarter, or by 0.04 × 10²¹ V/m² where it is small.", "The remaining notes are on the crystal's structure and ground state.", "Another structure of this formula, one from OQMD in space group P4/nmm, lies 42 meV per atom below the crystal."]}, "run_times": {"this_property": ["r²SCAN single point with electric field gradients, 2 runs (5 atoms): 24 s (2,048 k-points) and 40 s (4,000 k-points) on 4 vCPUs (Intel Xeon).", "r²SCAN single point (5 atoms, 864 k-points): 14 s on 4 vCPUs (Intel Xeon).", "Together these used 5.2 vCPU-minutes."]}}